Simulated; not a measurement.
{"material": "amorphous SiO₂/largely crystalline HfO₂ with an oxide layer of 50% Ge and 50% Zr", "family": "dipole layers between amorphous silica and largely crystalline hafnia", "design": {"dopant": "Ge", "codopant": "Zr", "share": 50}, "added_cations_1e14_per_cm2": {"Ge": 3.63, "Zr": 3.63}, "method": "Learned potentials made this structure. NEP89 quenched the two films, and PET-MAD relaxed them, and then, with every mass set to 25 u, melted the middle of the stack at 5000 K, held it at 3200 K for 4.5 ps, cooled it to 1400 K in 9 ps and then to 100 K, and relaxed it. r²SCAN at 500 eV (PAW, Γ point, dipole correction) then relaxed it for up to 12 steps, towards 0.12 eV/Å. Atoms tagged 0 stayed where the potentials put them, and those tagged 2 moved as one body. The undoped stacks' and crystalline oxides' values were calculated beforehand in the DFT code, with the same PAW files. A threshold shift is the vacuum step of a blank, which is the same stack with a layer of HfO₂, less this stack's.", "check_against_measurements": "This method missed its check: for six elements, differences between mean shifts were 0.32 V off, where 0.25 was allowed and predicting no change gives 0.44. That supports a large change's direction, and not its size. The other quantities are unchecked. No measured shift was compared for Ge. No measured shift was compared for Zr.", "limits": "There is no silicon channel, gate metal or fixed charge, and the layer was put at the interface by hand. The potentials have no explicit long-range electrostatics. PET-MAD's energies favour large dipoles more than r²SCAN's do, so it probably exaggerates differences between layers. The slab's free faces can set its gap. The melt's height is fixed by an assumed volume for each oxide, which the added thickness mostly repeats.", "note": "This is one small glass. Its step scatters from glass to glass by 0.6 to 1.2 V, depending on the layer, so only the mean of many is a prediction. A state's shares are as the DFT code divides it among the atoms, and another division would give other shares.", "zero_of_the_shifts": "The blank only adds HfO₂ to HfO₂, which should shift nothing, yet its vacuum step lies 0.26 ± 0.05 V from that of the stack with no layer, for an unknown cause. So the zero of these shifts is unsure by about that much, and those from the blank were mostly more negative than the measured ones. This layer's mean shift is negative from the blank and positive from the stack with no layer, so the calculation doesn't show which way it moves a threshold.", "threshold_shift_of_all_cells_V": {"mean": -0.046, "standard_error": 0.062, "cells": 127, "mean_from_the_stack_with_no_layer": 0.218}, "r2SCAN": {"vacuum_step_hafnia_less_silica_eV": -2.338, "slab_gap_eV": 3.902, "highest_filled_state_shares": {"O": 0.95, "Si": 0.02, "Hf": 0.0, "Ge": 0.01, "Zr": 0.01}, "lowest_empty_state_shares": {"O": 0.39, "Si": 0.0, "Hf": 0.61, "Ge": 0.0, "Zr": 0.0}, "threshold_shift_V": 0.72, "largest_force_left_eV_per_angstrom": 0.103, "dopants": {"Ge": {"effective_coordination_number": 3.97, "oxygen_bond_angstrom": 1.75, "share_of_its_oxygens_on_Si": 0.14, "share_of_its_oxygens_on_Hf": 0.36}, "Zr": {"effective_coordination_number": 4.89, "oxygen_bond_angstrom": 2.063, "share_of_its_oxygens_on_Si": 0.25, "share_of_its_oxygens_on_Hf": 0.5}}, "Si_O_Si_bridges": 44, "oxygens_on_one_Si": 8, "O_O_bonds": 0}, "structure_from_the_learned_potentials": {"cell_angstrom": [10.5, 10.5, 29.0], "elements": "O O O O Si O Si O O O O O Si O O Si Si Si O Si Si O O O Si O Si O O Si O O O Si O O O O O Si Si O O Si O O O O O Si Si O O O O O O Si Si O Si O O O Si Si O O Si O O Si O O Hf Hf O O O O O O O O O Hf Hf O Hf O Hf Hf Hf Hf O O Hf O Hf O O O O O O O O Hf Hf O Hf Hf Hf O O O Hf O O O O O O Hf O Hf O O O O O O Hf Hf O O O Hf O O O O Hf Hf O O O O O O O Ge Zr Ge O O O O Zr O O O O Ge Zr O Ge Zr", "tags": "101100001101111010111001000011101101111100010001011101000000111001010010112112121122211212111222212212111212222211222221211211111212212111122212111111111111111111111111", "positions_angstrom": [[2.879, 8.071, 10.182], [8.443, 6.073, 7.766], [5.818, 4.119, 11.812], [4.689, 8.945, 11.83], [9.724, 2.888, 8.247], [2.887, 0.908, 7.951], [4.263, 3.494, 6.919], [10.034, 6.24, 5.756], [0.594, 9.651, 10.008], [1.258, 1.866, 11.182], [4.219, 4.968, 6.252], [9.69, 6.417, 10.152], [4.033, 1.631, 8.867], [4.148, 5.847, 10.735], [0.322, 6.787, 13.969], [7.697, 0.242, 5.777], [1.585, 3.248, 12.011], [8.454, 5.959, 6.132], [7.041, 1.324, 10.922], [0.279, 5.209, 10.034], [4.268, 4.637, 11.853], [3.634, 6.554, 8.114], [2.22, 6.694, 5.95], [9.662, 0.621, 11.622], [1.938, 1.7, 6.865], [7.77, 4.581, 5.542], [6.352, 8.117, 6.036], [4.83, 7.526, 5.892], [7.576, 4.779, 9.954], [5.913, 0.681, 9.98], [8.445, 3.153, 11.732], [3.028, 2.708, 6.163], [8.902, 8.769, 8.891], [8.187, 6.219, 9.441], [8.655, 2.882, 7.059], [9.191, 1.924, 9.443], [2.438, 7.78, 12.748], [0.546, 4.382, 11.418], [4.321, 1.022, 10.398], [8.627, 1.74, 10.96], [7.491, 9.409, 8.42], [9.236, 10.458, 5.333], [0.541, 7.594, 7.85], [0.764, 0.304, 11.176], [6.641, 9.567, 5.304], [3.904, 3.24, 8.511], [10.012, 4.357, 8.882], [6.58, 9.723, 9.739], [6.643, 8.289, 7.619], [3.121, 6.55, 9.654], [7.417, 4.424, 11.545], [2.081, 10.107, 11.881], [7.672, 0.173, 7.411], [1.236, 9.148, 14.834], [0.144, 10.117, 7.618], [0.609, 8.67, 5.449], [5.844, 3.1, 6.748], [0.024, 8.908, 8.698], [0.727, 7.261, 6.25], [7.322, 1.73, 5.224], [1.648, 7.698, 14.164], [3.118, 3.54, 11.528], [1.736, 5.726, 9.608], [1.306, 0.767, 5.693], [0.179, 10.134, 5.988], [3.067, 8.797, 11.649], [0.671, 2.4, 7.666], [7.184, 7.225, 10.28], [3.73, 6.478, 6.516], [7.495, 7.1, 5.49], [5.58, 1.233, 8.469], [7.357, 3.101, 6.131], [5.023, 7.242, 18.146], [2.248, 1.754, 19.175], [7.443, 7.064, 23.348], [1.24, 3.476, 19.696], [9.998, 0.189, 18.139], [8.591, 1.815, 23.775], [7.19, 0.706, 17.772], [8.917, 3.566, 21.962], [7.494, 1.725, 19.98], [6.393, 9.259, 15.879], [3.341, 5.311, 23.773], [0.943, 3.562, 21.77], [0.904, 8.814, 23.728], [1.041, 0.017, 19.585], [8.838, 1.995, 18.56], [8.592, 8.813, 23.776], [6.191, 3.47, 19.698], [6.192, 3.567, 21.763], [3.606, 8.748, 18.494], [1.112, 3.343, 15.638], [1.246, 6.898, 19.587], [7.444, 3.565, 23.349], [3.347, 8.818, 23.772], [6.151, 8.816, 23.717], [4.783, 8.817, 22.242], [8.175, 3.123, 16.934], [10.035, 8.815, 22.253], [3.346, 1.815, 23.771], [7.943, 6.725, 18.444], [3.662, 3.565, 21.954], [7.463, 9.024, 19.431], [2.293, 8.789, 19.99], [10.246, 8.787, 19.987], [3.667, 7.065, 21.962], [4.752, 5.522, 16.063], [4.782, 1.817, 22.242], [7.446, 0.064, 23.349], [0.902, 1.816, 23.73], [10.034, 1.816, 22.254], [2.196, 3.563, 23.352], [6.136, 0.176, 19.588], [10.498, 3.374, 18.131], [8.916, 7.068, 21.957], [6.146, 5.316, 23.72], [2.196, 7.065, 23.353], [6.193, 7.063, 21.761], [0.945, 7.068, 21.768], [5.37, 5.362, 20.012], [3.666, 0.068, 21.955], [2.434, 5.083, 19.558], [5.538, 7.048, 13.654], [2.201, 0.064, 23.354], [1.888, 9.835, 17.726], [6.337, 7.208, 19.604], [8.028, 4.05, 19.135], [10.312, 1.784, 20.157], [4.996, 1.823, 20.171], [0.899, 5.319, 23.721], [2.564, 7.034, 18.031], [8.589, 5.318, 23.772], [4.78, 5.314, 22.244], [3.873, 5.386, 17.826], [6.15, 1.818, 23.716], [5.017, 8.843, 20.125], [10.359, 5.278, 19.985], [9.341, 5.144, 17.972], [9.144, 9.166, 16.245], [8.919, 0.065, 21.963], [0.945, 0.064, 21.773], [6.194, 0.064, 21.763], [9.064, 8.541, 18.295], [10.03, 5.318, 22.248], [7.534, 1.107, 14.954], [1.39, 3.269, 13.648], [8.075, 6.814, 15.39], [10.165, 1.781, 15.59], [4.835, 3.52, 18.16], [8.578, 3.757, 14.232], [10.396, 6.987, 18.049], [4.293, 6.224, 14.553], [3.634, 1.93, 17.479], [6.415, 0.506, 16.178], [7.739, 8.724, 13.371], [4.952, 1.411, 16.048], [10.23, 4.847, 16.011], [2.039, 1.514, 16.191], [9.171, 5.68, 14.207], [3.831, 5.027, 13.366], [2.81, 7.033, 15.114], [2.593, 3.908, 16.938], [4.538, 0.066, 18.23], [8.526, 2.485, 15.347], [6.418, 7.869, 12.086], [7.9, 5.669, 12.511], [7.841, 8.542, 15.12], [0.668, 10.434, 16.206]]}, "structure_after_r2SCAN": {"cell_angstrom": [10.5, 10.5, 29.0], "elements": "O O O O Si O Si O O O O O Si O O Si Si Si O Si Si O O O Si O Si O O Si O O O Si O O O O O Si Si O O Si O O O O O Si Si O O O O O O Si Si O Si O O O Si Si O O Si O O Si O O Hf Hf O O O O O O O O O Hf Hf O Hf O Hf Hf Hf Hf O O Hf O Hf O O O O O O O O Hf Hf O Hf Hf Hf O O O Hf O O O O O O Hf O Hf O O O O O O Hf Hf O O O Hf O O O O Hf Hf O O O O O O O Ge Zr Ge O O O O Zr O O O O Ge Zr O Ge Zr", "tags": "101100001101111010111001000011101101111100010001011101000000111001010010112112121122211212111222212212111212222211222221211211111212212111122212111111111111111111111111", "positions_angstrom": [[2.945, 8.157, 10.046], [8.443, 6.073, 7.766], [5.734, 3.939, 11.568], [4.633, 8.907, 11.846], [9.724, 2.888, 8.247], [2.887, 0.908, 7.951], [4.263, 3.494, 6.919], [10.034, 6.24, 5.756], [0.615, 9.574, 10.02], [1.254, 1.781, 10.947], [4.219, 4.968, 6.252], [9.596, 6.355, 10.187], [4.031, 1.628, 8.868], [4.162, 5.863, 10.652], [0.384, 6.359, 13.69], [7.697, 0.242, 5.777], [1.581, 3.136, 11.809], [8.454, 5.959, 6.132], [7.058, 1.229, 10.906], [0.247, 5.216, 10.038], [4.215, 4.53, 11.62], [3.634, 6.554, 8.114], [2.22, 6.694, 5.95], [9.678, 0.588, 11.616], [1.938, 1.7, 6.865], [7.77, 4.581, 5.542], [6.352, 8.117, 6.036], [4.83, 7.526, 5.892], [7.476, 4.683, 9.756], [5.889, 0.639, 9.976], [8.449, 3.117, 11.516], [3.028, 2.708, 6.163], [8.902, 8.797, 8.921], [8.138, 6.136, 9.382], [8.655, 2.882, 7.059], [9.211, 1.832, 9.374], [2.358, 7.569, 12.43], [0.509, 4.31, 11.376], [4.305, 0.986, 10.393], [8.637, 1.652, 10.877], [7.491, 9.409, 8.42], [9.236, 10.458, 5.333], [0.541, 7.594, 7.85], [0.762, 0.243, 11.144], [6.641, 9.567, 5.304], [3.904, 3.24, 8.511], [10.012, 4.357, 8.882], [6.52, 9.669, 9.72], [6.643, 8.289, 7.619], [3.098, 6.599, 9.621], [7.32, 4.286, 11.327], [2.055, 10.063, 11.908], [7.672, 0.173, 7.411], [1.103, 8.796, 14.436], [0.144, 10.117, 7.618], [0.609, 8.67, 5.449], [5.844, 3.1, 6.748], [0.024, 8.908, 8.698], [0.727, 7.261, 6.25], [7.322, 1.73, 5.224], [1.633, 7.364, 13.858], [3.057, 3.477, 11.21], [1.687, 5.816, 9.666], [1.306, 0.767, 5.693], [0.179, 10.134, 5.988], [3.035, 8.768, 11.57], [0.671, 2.4, 7.666], [7.088, 7.138, 10.12], [3.73, 6.478, 6.516], [7.495, 7.1, 5.49], [5.585, 1.24, 8.478], [7.357, 3.101, 6.131], [5.012, 6.755, 17.646], [2.23, 1.192, 18.757], [7.408, 6.508, 22.837], [1.24, 2.946, 19.174], [9.946, -0.316, 17.707], [8.555, 1.258, 23.264], [7.106, 0.275, 17.284], [8.882, 3.009, 21.452], [7.466, 1.163, 19.526], [6.335, 8.818, 15.461], [3.305, 4.754, 23.262], [0.908, 3.005, 21.259], [0.868, 8.257, 23.217], [1.018, -0.509, 19.106], [8.797, 1.468, 18.102], [8.557, 8.256, 23.265], [6.185, 2.9, 19.203], [6.156, 3.01, 21.252], [3.542, 8.221, 17.975], [1.044, 2.917, 15.398], [1.211, 6.368, 19.11], [7.408, 3.008, 22.838], [3.311, 8.262, 23.261], [6.115, 8.259, 23.206], [4.747, 8.26, 21.731], [8.105, 2.69, 16.552], [9.999, 8.258, 21.742], [3.31, 1.258, 23.261], [7.917, 6.182, 18.005], [3.627, 3.008, 21.444], [7.415, 8.497, 18.897], [2.261, 8.264, 19.5], [10.204, 8.246, 19.507], [3.631, 6.509, 21.452], [4.645, 5.016, 15.721], [4.747, 1.26, 21.731], [7.41, -0.493, 22.838], [0.866, 1.26, 23.219], [9.998, 1.259, 21.744], [2.16, 3.007, 22.842], [6.093, -0.37, 19.075], [10.487, 2.824, 17.607], [8.88, 6.511, 21.446], [6.11, 4.759, 23.209], [2.16, 6.508, 22.842], [6.157, 6.507, 21.25], [0.909, 6.511, 21.258], [5.299, 4.818, 19.446], [3.63, -0.489, 21.445], [2.417, 4.58, 19.225], [5.537, 6.798, 13.479], [2.165, -0.492, 22.843], [1.823, 9.321, 17.253], [6.298, 6.701, 19.101], [8.033, 3.498, 18.76], [10.288, 1.277, 19.664], [4.956, 1.27, 19.66], [0.863, 4.762, 23.21], [2.55, 6.46, 17.607], [8.553, 4.761, 23.261], [4.744, 4.758, 21.733], [3.906, 4.842, 17.538], [6.114, 1.261, 23.205], [4.968, 8.311, 19.622], [10.332, 4.721, 19.478], [9.267, 4.614, 17.544], [9.09, 8.772, 15.841], [8.883, -0.492, 21.452], [0.909, -0.493, 21.262], [6.158, -0.493, 21.252], [9.048, 7.999, 17.82], [9.994, 4.761, 21.737], [7.431, 0.733, 14.491], [1.41, 3.003, 13.43], [8.094, 6.435, 15.038], [10.059, 1.38, 15.155], [4.87, 2.946, 17.654], [8.38, 3.455, 13.938], [10.367, 6.463, 17.572], [4.28, 5.959, 14.327], [3.602, 1.397, 17.039], [6.328, 0.066, 15.689], [7.766, 8.473, 13.028], [4.831, 0.902, 15.548], [10.16, 4.413, 15.629], [1.953, 1.074, 15.819], [9.178, 5.299, 13.841], [3.727, 4.84, 13.122], [2.859, 6.89, 14.842], [2.51, 3.394, 16.757], [4.502, -0.477, 17.725], [8.421, 2.095, 14.936], [6.298, 7.716, 11.882], [7.791, 5.513, 12.291], [7.807, 8.138, 14.734], [0.549, 10.041, 15.792]]}, "run_times": ["melt and quench of 2 cells with the learned potential PET-MAD, 64 runs (168 atoms): 2,109 to 6,136 s each on 4 vCPUs (AMD EPYC, Intel Xeon).", "r²SCAN relaxation, 128 runs (168 atoms): 109 to 1,569 s each on 16 vCPUs (AMD EPYC, Intel Xeon).", "HSE06 single point, 4 runs (168 atoms): 424 to 1,477 s each on 16 vCPUs (AMD EPYC, Intel Xeon)."]}